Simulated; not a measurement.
{"formula": "HgP2", "space_group": "P-3m1", "property": "dielectric response", "method": {"name": "r²SCAN perturbation theory for the field, and r²SCAN+rVV10 finite displacements for the vibrations, at 0 K", "program": "dft", "known_error": "In our tests against measurements, in r²SCAN, electronic permittivities of main-group and closed-shell compounds were typically 4% too high (65 crystals), and static ones under 20 were 4% off (85, mostly measured at room temperature)."}, "notes": ["The indices and the reflectance, at normal incidence, hold well below the gap and above the vibrations, and the polarisability is by Clausius and Mossotti's relation. A single permittivity is a mean over directions, and the single index and the reflectance follow from the mean electronic permittivity. The principal indices are listed lowest first, and the birefringence is their spread.", "Tensors have x along a and y in the plane of a and b, and a Born tensor is that of the atom at its site's listed position, with a row for each direction of the field.", "The listed frequencies are harmonic, at Γ and transverse, with each degenerate set given once. Stability away from Γ wasn't calculated.", "The values leave out spin–orbit coupling."], "caution": "Some of these results are doubtful; see the notes after them.", "structure": {"cell": {"a": 3.263, "c": 7.433}, "sites": [["Hg", "1a", 0, 0, 0], ["P", "2d", "1/3", "2/3", 0.4174]], "relaxed_in": "r²SCAN+rVV10", "starting_structure": "a calculated one from the Alexandria database"}, "values": {"static_permittivity": 19.1, "electronic_permittivity": 18.6, "ionic_permittivity": 0.45, "refractive_index": 4.31, "principal_refractive_indices": [3.572, 4.639, 4.639], "birefringence": 1.067, "reflectance_below_the_gap": 0.389, "electronic_polarisability_Å3_per_formula_unit": 14.0, "static_permittivity_tensor": [[21.7, 0, 0], [0, 21.7, 0], [0, 0, 13.8]], "electronic_permittivity_tensor": [[21.5, 0, 0], [0, 21.5, 0], [0, 0, 12.8]], "born_charges_e": [{"site": "Hg", "mean": -0.1, "tensor": [[0.05, 0, 0], [0, 0.05, 0], [0, 0, -0.42]]}, {"site": "P", "mean": 0.05, "tensor": [[-0.03, 0, 0], [0, -0.03, 0], [0, 0, 0.21]]}], "infrared_active_frequencies_cm-1": [16, 50], "permittivity_that_each_adds": [0.11, 0.35], "other_optical_frequencies_cm-1": [436, 540], "highest_polar_longitudinal_frequency_cm-1": 52}, "ground_state": {"method": "r²SCAN+rVV10", "program": "dft", "energy_above_hull_meV_per_atom": 43, "magnetic_order": "none"}, "notes_on_the_results": {"notes": ["The least direct gap is only 0.48 eV in r²SCAN+rVV10, whose gaps are usually too narrow, so the electronic permittivity and the figures that grow with it may be too large. In our tests r²SCAN's ε∞ was 7% above measurement in GaAs, but 29% in Cu₂O, whose band edge has d states.", "Of the 0.45 that the ions add to the mean permittivity, 0.35 comes from the vibration at 50 cm⁻¹ (kinetic energy 76% P and 24% Hg) and 0.11 from that at 16 cm⁻¹ (76% P and 24% Hg). The polar vibrations' mean frequency, weighted by what each adds and taken over inverse squares, is 29 cm⁻¹.", "The lowest optical vibration's kinetic energy is 76% P and 24% Hg, and the highest one's 100% P.", "The lowest frequency is too near zero to tell whether the crystal would distort, since for such a vibration a real one under 20 cm⁻¹ can't be told from an imaginary one.", "With so narrow a gap the electronic permittivity can be far off.", "The structure's symmetry forbids piezoelectricity.", "The remaining notes are on the crystal's structure and ground state.", "Another structure of this formula, one built by analogy with a form of CdP₂, in space group Pna2_1, lies 39 meV per atom below the crystal.", "In r²SCAN+rVV10, a gap as narrow as this crystal's is often half the real one, or less."]}, "run_times": {"this_property": ["r²SCAN+rVV10 finite-difference Γ-point phonons with their ground state (3 atoms, 576 k-points): 21 s on 16 vCPUs (Intel Xeon).", "r²SCAN DFPT permittivity and Born charges with their ground state (3 atoms, 576 k-points, 6,561-point k-mesh for the density and further k-points of its own for the field's response): 43 s on 4 vCPUs (AMD EPYC).", "Together these used 8.5 vCPU-minutes."]}}